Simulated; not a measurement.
{"formula": "SbICl4", "space_group": "P1", "property": "spin–orbit splittings at the band edges", "method": {"name": "r²SCAN with spin–orbit coupling", "program": "dft", "known_error": "In our tests on 11 semiconductors with no atom heavier than tellurium, r²SCAN's split-off energies were typically 5% under the measured ones (in Carrier and Wei, arXiv:cond-mat/0403409), while its gaps are usually too narrow, and its spin splittings have had only one test against measurement (Sakano et al., arXiv:1205.3005)."}, "notes": ["The bands, and so the gap, were made self-consistent with spin–orbit coupling, with no atom moved.", "The ground state's gap with the coupling is from another run, whose band edges were sought in another way.", "Coordinates of k are in the reciprocal axes of the conventional cell."], "caution": "Some of these results are doubtful; see the notes after them.", "values": {"r²SCAN_gap_without_the_coupling_eV": 1.05, "r²SCAN_gap_with_the_coupling_eV": 1.01, "valence_top_at": "near k = (−0.52, 0.09, 0.23)", "conduction_bottom_at": "near k = (0.48, 0.03, 0.03)", "valence_spin_splitting_meV": 67, "conduction_spin_splitting_meV": 95, "conduction_spin_splitting_coefficient_α_eV_Å": 1.8}, "structure": {"cell": {"a": 5.05, "b": 6.043, "c": 7.637, "alpha": 90.65, "beta": 106.31, "gamma": 112.6}, "sites": [["Sb", "1a", 0, 0, 0], ["I", "1a", 0.0776, 0.6175, 0.5438], ["Cl", "1a", 0.2932, 0.179, 0.3058], ["Cl", "1a", 0.5743, 0.7299, 0.0747], ["Cl", "1a", 0.6018, 0.753, 0.5714], ["Cl", "1a", 0.7838, 0.2883, 0.9305]], "relaxed_in": "r²SCAN+rVV10", "starting_structure": "a calculated one from the Alexandria database"}, "ground_state": {"method": "r²SCAN+rVV10", "program": "dft", "energy_above_hull_meV_per_atom": 95, "magnetic_order": "none"}, "notes_on_the_results": {"notes": ["r²SCAN's gap with the coupling, 1.01 eV, is well under HSE06's with spin–orbit coupling, 1.74, which can make the spin splittings many times too large.", "Without the coupling, neither edge is a threefold level that lies clear of the other bands, so no split-off energy is given.", "Spins at the valence edge: the band's two branches lie 67 meV apart, with their spins roughly along [3 2 −2]. The edge is a valley away from the k-points at which time reversal makes them meet, so it has no linear coefficient. Of such points the band comes nearest to the edge at the zone-boundary point k = (0.5, 0, −0.5), 22 meV lower, near which its branches part by 2αk, with α of 1.17 eV Å along [1 0 0], 0.14 roughly along [0 1 −1], and next to nothing at right angles to both.", "Spins at the conduction edge: the band's two branches lie 95 meV apart. The edge lies 0.042 Å⁻¹ from the zone-boundary point k = (0.5, 0, 0), where time reversal makes them meet, and 24 meV lower than the band there. Near that point they part by 2αk, with a linear coefficient α of 1.81 eV Å roughly along [1 0 0] and next to nothing across it. The edge's offset is partly in a direction with less splitting, and parts the levels only as 0.027 Å⁻¹ would at the largest α. The spins keep mostly to one axis, roughly along [1 0 3]. Their component along it makes up 100% of their squared length, with each direction of k weighted by its splitting squared. Rashba's pattern makes up 51% of the spins' squared length, with the same weights.", "The remaining notes are on the crystal's structure and ground state.", "The crystal's relaxation moved far from the starting structure.", "In our tests on crystals of molecules, so narrow a gap in r²SCAN+rVV10 was typically 25 to 40% narrower than HSE06's, which may itself be too narrow."]}, "run_times": {"this_property": ["r²SCAN single point, 2 runs (6 atoms): 17 s (48 k-points) and 49 s (210 k-points) on 4 vCPUs (Intel Xeon).", "r²SCAN single point with band energies (6 atoms, 48 k-points, bands at 190 k-points): 11 s on 16 vCPUs (Intel Xeon).", "r²SCAN single point with band energies (6 atoms, 48 k-points, bands at 29 k-points): 18 s on 4 vCPUs (Intel Xeon).", "r²SCAN+SOC single point with band energies (6 atoms, 48 k-points, with a search for the band edges over many further k-points): 31 s on 16 vCPUs (Intel Xeon).", "Together these used 17 vCPU-minutes."]}}